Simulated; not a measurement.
{"material": "amorphous SiO₂/largely crystalline HfO₂ with an oxide layer of Rb, at 10.9×10¹⁴ cations/cm²", "family": "thinner and thicker dipole layers between amorphous silica and largely crystalline hafnia", "design": {"dopant": "Rb", "codopant": null, "share": 50, "cations": 12}, "added_cations_1e14_per_cm2": {"Rb": 10.88}, "method": "Learned potentials made this structure. NEP89 quenched the two films, and PET-MAD relaxed them, and then, with every mass set to 25 u, melted the middle of the stack at 5000 K, held it at 3200 K for 4.5 ps, cooled it to 1400 K in 9 ps and then to 100 K, and relaxed it. r²SCAN at 500 eV (PAW, Γ point, dipole correction) then relaxed it for up to 12 steps, towards 0.12 eV/Å. Atoms tagged 0 stayed where the potentials put them, and those tagged 2 moved as one body. The undoped stacks' and crystalline oxides' values were calculated beforehand in the DFT code, with the same PAW files. A threshold shift is the vacuum step of a blank, which is the same stack with a layer of HfO₂, less this stack's. The blank's layer has as many cations as this one. What HSE06 adds to the blank is taken from a blank with eight. No cell was tested for whether bonds still join the silica to the hafnia.", "check_against_measurements": "At this dose the method failed its check. With La, Al and Y, mean shifts from the blank were 0.37 V off, where predicting no shift gives 0.29, though the three came out in the measured order. From the stack with no layer, which wasn't the check's zero, they were 0.20 V off. The measured values were interpolated or scaled from other doses, and the other elements and quantities are unchecked at this one. No measured shift was compared for Rb.", "limits": "There is no silicon channel, gate metal or fixed charge, and the layer was put at the interface by hand. The potentials have no explicit long-range electrostatics. PET-MAD's energies favour large dipoles more than r²SCAN's do, so it probably exaggerates differences between layers. The slab's free faces can set its gap. The melt's height is fixed by an assumed volume for each oxide, which the added thickness mostly repeats.", "note": "This is one small glass. Its step scatters from glass to glass by 0.6 to 1.2 V, depending on the layer, so only the mean of many is a prediction. A state's shares are as the DFT code divides it among the atoms, and another division would give other shares.", "zero_of_the_shifts": "The blank only adds HfO₂ to HfO₂, which should shift nothing, yet its vacuum step lies 0.41 ± 0.05 V from that of the stack with no layer, for an unknown cause. So the zero of these shifts is unsure by about that much, and those from the blank were mostly more negative than the measured ones.", "threshold_shift_of_all_cells_V": {"mean": -2.973, "standard_error": 0.124, "cells": 98, "mean_from_the_stack_with_no_layer": -2.576}, "r2SCAN": {"vacuum_step_hafnia_less_silica_eV": -1.278, "slab_gap_eV": 3.242, "highest_filled_state_shares": {"Si": 0.05, "O": 0.94, "Hf": 0.0, "Rb": 0.01}, "lowest_empty_state_shares": {"Si": 0.0, "O": 0.44, "Hf": 0.54, "Rb": 0.02}, "threshold_shift_V": -0.409, "largest_force_left_eV_per_angstrom": 0.081, "dopants": {"Rb": {"effective_coordination_number": 5.48, "oxygen_bond_angstrom": 2.923, "share_of_its_oxygens_on_Si": 0.44, "share_of_its_oxygens_on_Hf": 0.56}}, "Si_O_Si_bridges": 46, "oxygens_on_one_Si": 4, "O_O_bonds": 0}, "structure_from_the_learned_potentials": {"cell_angstrom": [10.5, 10.5, 31.0], "elements": "Si O Si O O O O O O Si O O O O Si Si O Si O Si O O O O Si O Si Si O O Si O O Si Si Si O O O Si O Si O O O Si Si Si Si O O O O O O O O O O O Si Si O O Si O O Si O O O O Hf O O O O O O O O O O O Hf Hf Hf O Hf O O O O O Hf Hf O O Hf O Hf O O O Hf O O O O Hf Hf O O Hf O O O O Hf Hf O O Hf Hf O O Hf O O Hf O O O Hf Hf O O O Hf O Hf O Hf O O Rb Rb O Rb Rb Rb Rb Rb O O Rb Rb Rb Rb O Rb O", "tags": "111010101100101011100001100001100000100110101101111001101110001000011100111121222112111212221112212122221211222122212111211211122111122112212222111111111111111111", "positions_angstrom": [[5.158, 9.294, 11.552], [10.384, 0.939, 10.374], [2.475, 8.643, 11.786], [9.895, 1.526, 6.325], [6.153, 1.822, 12.129], [2.95, 8.216, 5.603], [4.06, 8.436, 12.423], [3.954, 6.67, 9.028], [8.786, 2.18, 12.209], [9.942, 1.084, 11.923], [7.539, 0.433, 5.557], [5.524, 9.154, 5.528], [1.673, 7.177, 11.849], [8.316, 4.594, 7.969], [7.955, 9.5, 11.435], [4.426, 3.384, 8.851], [3.463, 2.041, 12.625], [7.258, 4.463, 9.2], [1.859, 2.526, 10.634], [0.412, 2.685, 6.868], [1.203, 8.597, 7.514], [1.874, 0.763, 8.493], [1.94, 2.366, 6.452], [7.341, 5.775, 10.181], [8.229, 6.575, 11.346], [10.326, 4.081, 6.303], [7.068, 9.426, 5.998], [8.041, 10.284, 8.598], [0.317, 2.795, 8.497], [5.422, 8.458, 10.181], [1.931, 2.646, 12.277], [9.375, 7.399, 7.549], [2.1, 6.208, 7.097], [9.219, 7.242, 5.931], [4.06, 9.236, 6.258], [2.875, 1.327, 7.303], [1.806, 4.029, 13.0], [3.12, 4.274, 8.523], [8.546, 5.795, 5.606], [7.37, 2.921, 11.846], [6.577, 9.448, 12.341], [1.636, 7.568, 6.325], [7.724, 6.684, 12.828], [5.764, 4.244, 8.498], [7.473, 3.233, 10.239], [4.649, 1.75, 11.546], [8.265, 1.59, 6.434], [4.098, 8.266, 9.255], [0.631, 6.747, 10.655], [4.55, 2.903, 10.399], [7.634, 10.432, 10.145], [0.289, 7.352, 5.398], [3.415, 0.221, 6.259], [9.806, 6.02, 11.239], [2.848, 8.784, 10.158], [9.588, 9.929, 8.262], [7.104, 4.054, 12.888], [4.522, 0.21, 11.092], [9.168, 10.169, 12.315], [7.849, 1.303, 8.012], [10.303, 8.498, 8.312], [2.657, 5.803, 8.572], [1.459, 5.808, 9.645], [7.112, 9.356, 7.63], [8.732, 4.411, 6.425], [4.313, 8.902, 7.809], [8.168, 8.371, 5.397], [1.003, 1.734, 9.508], [0.693, 1.637, 12.816], [8.294, 8.104, 10.754], [4.19, 2.051, 7.948], [7.878, 3.098, 5.932], [7.358, 10.03, 17.928], [10.486, 2.73, 17.172], [5.675, 0.477, 17.138], [6.092, 0.056, 19.666], [0.753, 4.19, 25.602], [4.357, 6.464, 16.784], [4.254, 4.19, 25.602], [0.754, 9.439, 25.603], [9.506, 1.78, 23.593], [2.495, 4.194, 16.888], [2.353, 5.196, 19.264], [7.754, 9.438, 25.602], [10.313, 0.876, 17.813], [5.113, 1.736, 18.572], [5.679, 4.43, 21.188], [4.255, 9.438, 25.602], [2.442, 4.894, 21.202], [6.005, 9.756, 23.783], [6.002, 1.782, 23.593], [9.505, 9.755, 23.782], [10.054, 8.788, 21.02], [8.952, 10.401, 19.172], [0.73, 4.439, 17.846], [2.503, 8.288, 25.173], [4.251, 6.998, 25.54], [4.213, 5.657, 21.986], [9.505, 3.039, 25.175], [9.897, 4.787, 19.498], [4.255, 5.623, 24.072], [7.756, 4.189, 25.603], [7.757, 6.997, 25.543], [4.256, 1.748, 25.55], [9.588, 4.037, 21.257], [2.504, 4.507, 23.784], [4.202, 0.501, 21.908], [0.725, 1.124, 19.718], [9.505, 4.503, 23.78], [6.005, 3.038, 25.176], [9.505, 8.287, 25.174], [0.78, 5.963, 21.942], [0.754, 6.997, 25.547], [4.256, 0.376, 24.077], [2.498, 7.034, 23.589], [0.004, 5.734, 16.689], [0.755, 1.748, 25.548], [5.425, 5.384, 19.564], [4.018, 5.002, 17.909], [1.126, 8.114, 21.893], [2.506, 1.786, 23.594], [3.362, 1.337, 19.28], [9.709, 0.388, 20.981], [2.504, 3.04, 25.177], [8.952, 2.301, 20.86], [1.124, 3.316, 21.395], [2.371, 1.621, 21.055], [6.006, 4.506, 23.784], [6.005, 7.031, 23.591], [6.088, 0.992, 21.416], [6.101, 2.624, 20.274], [7.664, 4.927, 21.756], [7.779, 0.124, 21.964], [7.756, 0.373, 24.075], [0.754, 5.625, 24.073], [7.404, 8.164, 17.72], [5.21, 3.396, 17.519], [7.754, 1.747, 25.545], [0.756, 0.376, 24.076], [3.728, 3.294, 21.21], [7.757, 5.622, 24.073], [9.508, 7.031, 23.591], [6.004, 8.288, 25.173], [2.506, 9.759, 23.785], [1.703, 9.706, 12.599], [4.924, 5.537, 11.877], [7.665, 5.303, 17.734], [0.17, 8.053, 9.814], [7.852, 7.525, 20.739], [0.02, 7.894, 18.396], [6.309, 7.624, 14.978], [4.762, 8.234, 21.291], [6.862, 1.967, 15.02], [1.03, 0.206, 22.008], [1.069, 10.254, 16.956], [10.428, 9.24, 14.635], [2.443, 1.839, 15.464], [9.634, 4.646, 13.842], [3.413, 9.043, 17.999], [8.652, 0.345, 16.649], [2.28, 6.02, 14.786], [2.294, 7.991, 20.492]]}, "structure_after_r2SCAN": {"cell_angstrom": [10.5, 10.5, 31.0], "elements": "Si O Si O O O O O O Si O O O O Si Si O Si O Si O O O O Si O Si Si O O Si O O Si Si Si O O O Si O Si O O O Si Si Si Si O O O O O O O O O O O Si Si O O Si O O Si O O O O Hf O O O O O O O O O O O Hf Hf Hf O Hf O O O O O Hf Hf O O Hf O Hf O O O Hf O O O O Hf Hf O O Hf O O O O Hf Hf O O Hf Hf O O Hf O O Hf O O O Hf Hf O O O Hf O Hf O Hf O O Rb Rb O Rb Rb Rb Rb Rb O O Rb Rb Rb Rb O Rb O", "tags": "111010101100101011100001100001100000100110101101111001101110001000011100111121222112111212221112212122221211222122212111211211122111122112212222111111111111111111", "positions_angstrom": [[5.153, 9.326, 11.527], [10.393, 0.935, 10.368], [2.45, 8.703, 11.751], [9.895, 1.526, 6.325], [6.17, 1.847, 12.118], [2.95, 8.216, 5.603], [4.028, 8.519, 12.413], [3.954, 6.67, 9.028], [8.797, 2.16, 12.183], [9.976, 1.08, 11.924], [7.539, 0.433, 5.557], [5.524, 9.154, 5.528], [1.661, 7.231, 11.845], [8.316, 4.594, 7.969], [7.958, 9.509, 11.427], [4.426, 3.384, 8.851], [3.477, 2.047, 12.593], [7.256, 4.464, 9.193], [1.912, 2.499, 10.571], [0.412, 2.685, 6.868], [1.203, 8.597, 7.514], [1.874, 0.763, 8.493], [1.94, 2.366, 6.452], [7.345, 5.773, 10.176], [8.232, 6.581, 11.334], [10.326, 4.081, 6.303], [7.068, 9.426, 5.998], [8.041, 10.284, 8.598], [0.317, 2.795, 8.497], [5.414, 8.454, 10.183], [1.969, 2.684, 12.197], [9.375, 7.399, 7.549], [2.1, 6.208, 7.097], [9.219, 7.242, 5.931], [4.06, 9.236, 6.258], [2.875, 1.327, 7.303], [1.881, 4.125, 12.786], [3.12, 4.274, 8.523], [8.546, 5.795, 5.606], [7.401, 2.924, 11.806], [6.57, 9.462, 12.322], [1.636, 7.568, 6.325], [7.744, 6.722, 12.819], [5.764, 4.244, 8.498], [7.499, 3.218, 10.201], [4.672, 1.773, 11.527], [8.265, 1.59, 6.434], [4.098, 8.263, 9.249], [0.636, 6.761, 10.652], [4.572, 2.937, 10.4], [7.629, 10.438, 10.14], [0.289, 7.352, 5.398], [3.415, 0.221, 6.259], [9.81, 6.031, 11.228], [2.847, 8.804, 10.133], [9.588, 9.929, 8.262], [7.159, 4.092, 12.811], [4.551, 0.244, 11.036], [9.178, 10.169, 12.302], [7.849, 1.303, 8.012], [10.303, 8.498, 8.312], [2.657, 5.803, 8.572], [1.463, 5.818, 9.649], [7.112, 9.356, 7.63], [8.732, 4.411, 6.425], [4.313, 8.902, 7.809], [8.168, 8.371, 5.397], [1.0, 1.723, 9.493], [0.714, 1.727, 12.778], [8.288, 8.111, 10.739], [4.19, 2.051, 7.948], [7.878, 3.098, 5.932], [7.449, 9.867, 17.571], [10.609, 2.574, 16.791], [5.729, 0.256, 16.766], [6.19, -0.131, 19.287], [0.867, 3.969, 25.19], [4.472, 6.307, 16.47], [4.368, 3.969, 25.19], [0.868, 9.218, 25.191], [9.62, 1.56, 23.181], [2.626, 4.012, 16.502], [2.481, 4.986, 18.888], [7.868, 9.217, 25.19], [10.379, 0.721, 17.446], [5.205, 1.532, 18.198], [5.815, 4.246, 20.79], [4.369, 9.218, 25.19], [2.554, 4.676, 20.825], [6.119, 9.535, 23.371], [6.116, 1.562, 23.181], [9.619, 9.534, 23.37], [10.142, 8.605, 20.638], [9.035, 10.243, 18.813], [0.864, 4.276, 17.458], [2.617, 8.067, 24.761], [4.365, 6.778, 25.128], [4.329, 5.448, 21.575], [9.619, 2.818, 24.763], [10.014, 4.611, 19.094], [4.369, 5.403, 23.66], [7.87, 3.968, 25.191], [7.871, 6.776, 25.131], [4.37, 1.528, 25.137], [9.709, 3.883, 20.855], [2.618, 4.287, 23.372], [4.309, 0.288, 21.502], [0.809, 0.97, 19.341], [9.619, 4.282, 23.368], [6.119, 2.817, 24.764], [9.619, 8.067, 24.762], [0.877, 5.74, 21.534], [0.868, 6.776, 25.135], [4.37, 0.156, 23.665], [2.612, 6.813, 23.177], [0.154, 5.603, 16.326], [0.869, 1.527, 25.136], [5.569, 5.196, 19.173], [4.137, 4.804, 17.542], [1.198, 7.915, 21.506], [2.62, 1.565, 23.182], [3.447, 1.136, 18.872], [9.811, 0.231, 20.605], [2.618, 2.819, 24.765], [9.054, 2.146, 20.486], [1.229, 3.115, 21.008], [2.472, 1.422, 20.663], [6.12, 4.285, 23.372], [6.119, 6.811, 23.179], [6.192, 0.815, 21.033], [6.198, 2.438, 19.888], [7.784, 4.771, 21.371], [7.882, -0.064, 21.56], [7.87, 0.153, 23.663], [0.868, 5.404, 23.661], [7.556, 8.01, 17.34], [5.331, 3.191, 17.147], [7.868, 1.526, 25.133], [0.87, 0.155, 23.664], [3.834, 3.078, 20.813], [7.871, 5.402, 23.661], [9.622, 6.81, 23.179], [6.118, 8.068, 24.76], [2.62, 9.539, 23.373], [1.653, 9.779, 12.521], [4.949, 5.539, 11.907], [7.761, 5.223, 17.266], [0.169, 8.064, 9.814], [7.908, 7.407, 20.419], [0.068, 7.707, 18.057], [6.21, 7.745, 14.793], [4.821, 8.039, 20.863], [6.976, 1.995, 14.893], [1.149, -0.014, 21.603], [1.094, 10.036, 16.623], [10.305, 8.847, 14.446], [2.594, 1.541, 15.251], [9.756, 4.534, 13.754], [3.43, 8.867, 17.619], [8.701, 0.246, 16.302], [2.381, 6.026, 14.568], [2.345, 7.801, 20.088]]}, "run_times": ["melt and quench of 2 cells with the learned potential PET-MAD, 64 runs (162 atoms): 3,650 to 7,437 s each on 4 vCPUs (AMD EPYC).", "r²SCAN relaxation, 106 runs (162 atoms): 187 to 972 s each on 16 vCPUs (AMD EPYC, Intel Xeon).", "HSE06 single point, 4 runs (162 atoms): 448 to 1,031 s each on 16 vCPUs (AMD EPYC, Intel Xeon).", "r²SCAN relaxation (162 atoms): 435 s on 16 vCPUs (AMD EPYC)."]}